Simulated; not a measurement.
{"formula": "Cs2KPaSe4", "space_group": "P2/m", "property": "band gap", "method": {"name": "HSE06, without phonons or spin–orbit coupling, but for the values that name the coupling", "program": "dft", "known_error": "In our three tests on gaps that end in an empty f level, HSE06 without spin–orbit coupling lay 0 to 1.1 eV above the measured optical gap."}, "notes": ["The change that spin–orbit coupling makes to the gap is from HSE06 made self-consistent with it.", "Coordinates of k are in the reciprocal axes of the conventional cell.", "The remaining notes are on the crystal's structure and ground state.", "Few compounds of Pa have been made, so a missing competing phase is likelier than usual."], "values": {"band_gap_eV": 2.22, "gap_type": "indirect", "valence_top_at": "zone-boundary point k = (0.5, 0, −0.5)", "conduction_bottom_at": "zone-boundary point k = (0.5, 0.5, 0)", "least_direct_gap_eV": 2.44, "least_direct_gap_at": "zone-boundary point k = (0.5, 0.5, 0)", "band_gap_with_spin_orbit_eV": 1.99, "least_direct_gap_with_spin_orbit_eV": 2.23}, "structure": {"cell": {"a": 7.917, "b": 4.377, "c": 8.568, "beta": 106.81}, "sites": [["Cs", "1a", 0, 0, 0], ["Cs", "1e", 0.5, 0.5, 0], ["K", "1f", 0, 0.5, 0.5], ["Pa", "1g", 0.5, 0, 0.5], ["Se", "2m", 0.2839, 0, 0.6907], ["Se", "2n", 0.3032, 0.5, 0.3151]], "relaxed_in": "r²SCAN+rVV10", "starting_structure": "a calculated one from the Alexandria database"}, "ground_state": {"method": "r²SCAN+rVV10", "program": "dft", "energy_above_hull_meV_per_atom": 0, "band_gap_eV": 1.39, "band_gap_with_spin_orbit_eV": 1.12, "magnetic_order": "none"}, "run_times": {"this_property": ["HSE06 single point with band energies, 2 runs (8 atoms): 35 s (18 k-points, bands at 2 k-points) and 2.8 min (54 k-points, bands at 8 k-points) on 16 vCPUs (Intel Xeon).", "HSE06+SOC single point with band energies (8 atoms, 18 k-points, bands at 2 k-points): 4.5 min on 16 vCPUs (Intel Xeon).", "Together these used 2.1 vCPU-hours."]}}